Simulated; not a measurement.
{"material": "amorphous SiO₂/largely crystalline HfO₂ with an oxide layer of 75% Pm and 25% Mg", "family": "dipole layers between amorphous silica and largely crystalline hafnia", "design": {"dopant": "Pm", "codopant": "Mg", "share": 25}, "added_cations_1e14_per_cm2": {"Mg": 1.81, "Pm": 5.44}, "method": "Learned potentials made this structure. NEP89 quenched the two films, and PET-MAD relaxed them, and then, with every mass set to 25 u, melted the middle of the stack at 5000 K, held it at 3200 K for 4.5 ps, cooled it to 1400 K in 9 ps and then to 100 K, and relaxed it. r²SCAN in our DFT code at 500 eV (PAW, Γ point, dipole correction) then relaxed it for up to 12 steps, towards 0.12 eV/Å. Atoms tagged 0 stayed where the potentials put them, and those tagged 2 moved as one body. The undoped stacks' and crystalline oxides' values were calculated beforehand in our DFT code, with the same PAW files. A threshold shift is the vacuum step of a blank, which is the same stack with a layer of HfO₂, less this stack's. The learned potential is poor for open 4f shells, so it melted La in place of Pm, and only the DFT relaxation tells the two apart. There Pm is trivalent, with its 4f electrons held in the core, so their levels are left out of the gap.", "check_against_measurements": "This method missed its check: for six elements, differences between mean shifts were 0.32 V off, where 0.25 was allowed and predicting no change gives 0.44. That supports a large change's direction, and not its size. The other quantities are unchecked. No measured shift was compared for Pm.", "limits": "There is no silicon channel, gate metal or fixed charge, and the layer was put at the interface by hand. The potentials have no explicit long-range electrostatics. PET-MAD's energies favour large dipoles more than r²SCAN's do, so it probably exaggerates differences between layers. The slab's free faces can set its gap. The melt's height is fixed by an assumed volume for each oxide, which the added thickness mostly repeats.", "note": "This is one small glass. Its step scatters from glass to glass by 0.6 to 1.2 V, depending on the layer, so only the mean of many is a prediction. A state's shares are as our DFT code divides it among the atoms, and another division would give other shares.", "caution": "Some of these results are doubtful; see the notes after them.", "zero_of_the_shifts": "The blank only adds HfO₂ to HfO₂, which should shift nothing, yet its vacuum step lies 0.26 ± 0.05 V from that of the stack with no layer, for an unknown cause. So the zero of these shifts is unsure by about that much, and those from the blank were mostly more negative than the measured ones.", "threshold_shift_of_all_cells_V": {"mean": -0.619, "standard_error": 0.078, "cells": 128, "mean_from_the_stack_with_no_layer": -0.355}, "r2SCAN": {"vacuum_step_hafnia_less_silica_eV": -1.503, "slab_gap_eV": 3.519, "highest_filled_state_shares": {"O": 0.93, "Si": 0.0, "Hf": 0.01, "Mg": 0.0, "Pm": 0.06}, "lowest_empty_state_shares": {"O": 0.39, "Si": 0.0, "Hf": 0.61, "Mg": 0.0, "Pm": 0.0}, "threshold_shift_V": 0.212, "largest_force_left_eV_per_angstrom": 0.111, "dopants": {"Mg": {"effective_coordination_number": 4.02, "oxygen_bond_angstrom": 2.024, "share_of_its_oxygens_on_Si": 0.14, "share_of_its_oxygens_on_Hf": 0.71}, "Pm": {"effective_coordination_number": 4.98, "oxygen_bond_angstrom": 2.355, "share_of_its_oxygens_on_Si": 0.36, "share_of_its_oxygens_on_Hf": 0.6}}, "Si_O_Si_bridges": 44, "oxygens_on_one_Si": 8, "O_O_bonds": 0}, "structure_from_the_learned_potentials": {"cell_angstrom": [10.5, 10.5, 29.0], "elements": "O Si O Si O O O Si Si Si Si O O O O O O O Si O O O O O O O O Si Si O O O Si Si Si Si O O O O O Si O Si Si O O Si O O O Si Si Si O O Si O O O O O O O O O O Si Si O O Si O O O Hf Hf O O O O Hf Hf O O Hf O O O Hf Hf O Hf O O O O O O Hf Hf Hf O Hf Hf O O O O O O O O O Hf Hf Hf O O O O Hf Hf O O O Hf O O Hf O Hf Hf O Hf O O O O Hf O O O O O O Mg Pm O O O Pm O Mg O O O O Pm Pm O Pm Pm", "tags": "0001110010001000011100110010001011000011000011100001111111001111101111101221112211222212211111211122221112111111111222212222221111212121221222221111111111111111111", "positions_angstrom": [[5.39, 8.342, 5.725], [2.246, 3.444, 5.808], [2.34, 6.485, 7.793], [3.629, 8.756, 10.863], [9.159, 5.12, 10.619], [10.465, 0.318, 15.313], [1.194, 2.421, 5.091], [0.856, 8.887, 6.307], [7.821, 4.44, 9.98], [4.861, 2.137, 6.423], [2.404, 6.354, 6.164], [0.125, 1.775, 7.416], [9.479, 9.834, 10.471], [1.341, 10.381, 5.87], [5.27, 7.155, 8.04], [6.27, 3.005, 6.435], [5.158, 4.375, 8.283], [3.237, 3.845, 9.814], [2.223, 1.019, 10.848], [6.649, 4.314, 13.393], [3.773, 2.955, 5.516], [7.704, 4.504, 8.319], [10.177, 8.728, 12.881], [0.765, 2.958, 14.123], [3.962, 6.274, 5.795], [1.108, 8.76, 7.904], [2.5, 8.107, 9.923], [6.443, 4.4, 7.288], [5.823, 9.786, 6.338], [7.312, 9.922, 5.749], [7.17, 0.457, 10.001], [1.628, 7.661, 5.568], [6.85, 5.613, 12.467], [6.752, 1.774, 10.853], [0.986, 2.712, 8.396], [5.941, 8.342, 8.896], [6.418, 5.698, 6.296], [5.719, 9.681, 7.967], [3.417, 10.402, 10.826], [1.124, 0.206, 11.71], [4.353, 1.982, 7.974], [0.433, 1.247, 5.912], [5.031, 0.62, 5.865], [8.786, 10.09, 6.302], [10.118, 10.018, 11.97], [5.098, 8.474, 10.268], [3.55, 5.065, 12.157], [1.553, 7.498, 8.806], [9.752, 8.802, 6.039], [9.444, 0.815, 5.45], [1.853, 4.984, 5.473], [2.69, 3.985, 11.328], [0.168, 5.11, 10.109], [4.035, 6.483, 12.885], [9.501, 0.77, 12.839], [2.648, 2.366, 11.787], [9.104, 0.576, 14.455], [5.385, 2.457, 10.266], [0.121, 3.906, 9.043], [8.699, 10.322, 7.918], [7.52, 8.409, 9.285], [6.714, 5.262, 10.842], [8.243, 6.242, 13.026], [0.442, 6.581, 9.524], [1.634, 1.662, 9.492], [2.088, 3.343, 7.407], [1.181, 4.625, 11.288], [8.244, 9.896, 9.421], [4.521, 3.144, 9.101], [7.9, 2.902, 10.498], [6.584, 1.484, 12.394], [5.295, 6.881, 6.438], [6.055, 5.932, 18.044], [7.658, 0.573, 23.905], [7.33, 9.323, 22.092], [5.076, 5.785, 19.755], [9.599, 5.042, 16.901], [6.022, 7.591, 20.263], [10.098, 0.578, 23.854], [4.801, 9.329, 21.895], [3.734, 6.31, 14.45], [4.672, 2.558, 19.766], [0.967, 4.073, 22.38], [2.407, 4.072, 23.907], [4.848, 7.577, 23.854], [8.803, 5.823, 23.48], [0.38, 2.859, 17.919], [7.658, 4.073, 23.909], [2.08, 2.323, 22.093], [9.786, 2.547, 19.645], [7.224, 7.607, 17.975], [2.866, 9.589, 18.853], [6.195, 1.178, 14.362], [6.029, 4.039, 20.32], [2.408, 0.572, 23.906], [2.615, 7.613, 16.585], [8.694, 7.348, 19.713], [5.578, 0.537, 20.05], [7.33, 2.324, 22.093], [3.552, 5.822, 23.482], [3.553, 9.321, 23.48], [6.217, 4.074, 22.382], [0.743, 4.077, 20.298], [10.067, 5.894, 19.85], [9.722, 9.169, 19.712], [2.08, 9.323, 22.092], [3.587, 4.37, 19.696], [6.678, 7.641, 16.001], [9.022, 4.475, 18.931], [3.033, 4.34, 16.734], [2.943, 0.685, 16.119], [5.624, 2.372, 18.08], [7.963, 9.923, 14.537], [6.069, 0.463, 16.347], [6.735, 0.574, 18.209], [0.966, 0.573, 22.381], [8.804, 2.323, 23.482], [10.098, 4.078, 23.851], [10.052, 2.33, 21.896], [0.932, 5.809, 18.251], [7.658, 7.573, 23.906], [0.967, 7.573, 22.378], [8.803, 9.323, 23.481], [2.407, 7.571, 23.905], [10.051, 9.332, 21.895], [10.051, 5.832, 21.895], [1.959, 7.772, 18.396], [0.172, 0.626, 19.984], [8.933, 6.86, 17.108], [2.092, 3.962, 18.406], [2.08, 5.822, 22.092], [4.549, 9.075, 19.778], [6.217, 7.573, 22.381], [5.615, 9.099, 18.112], [6.216, 0.572, 22.38], [8.237, 1.689, 18.904], [7.33, 5.822, 22.094], [10.098, 7.578, 23.851], [3.583, 7.209, 19.516], [3.552, 2.322, 23.482], [4.802, 2.329, 21.898], [4.848, 4.077, 23.853], [4.848, 0.574, 23.853], [4.801, 5.832, 21.897], [3.457, 7.898, 12.252], [0.322, 8.968, 18.086], [2.211, 5.863, 15.661], [8.876, 7.766, 14.656], [3.002, 2.112, 18.621], [8.123, 9.536, 18.512], [8.141, 4.474, 15.78], [1.957, 1.225, 14.082], [4.744, 10.377, 14.052], [4.22, 2.05, 16.709], [0.234, 5.553, 15.354], [8.256, 1.929, 14.764], [5.11, 2.706, 15.09], [0.745, 7.637, 20.273], [9.282, 3.852, 13.723], [5.811, 4.843, 15.573], [5.64, 6.666, 12.743], [4.639, 8.971, 15.764], [1.242, 0.566, 17.561]]}, "structure_after_r2SCAN": {"cell_angstrom": [10.5, 10.5, 29.0], "elements": "O Si O Si O O O Si Si Si Si O O O O O O O Si O O O O O O O O Si Si O O O Si Si Si Si O O O O O Si O Si Si O O Si O O O Si Si Si O O Si O O O O O O O O O O Si Si O O Si O O O Hf Hf O O O O Hf Hf O O Hf O O O Hf Hf O Hf O O O O O O Hf Hf Hf O Hf Hf O O O O O O O O O Hf Hf Hf O O O O Hf Hf O O O Hf O O Hf O Hf Hf O Hf O O O O Hf O O O O O O Mg Pm O O O Pm O Mg O O O O Pm Pm O Pm Pm", "tags": "0001110010001000011100110010001011000011000011100001111111001111101111101221112211222212211111211122221112111111111222212222221111212121221222221111111111111111111", "positions_angstrom": [[5.39, 8.342, 5.725], [2.246, 3.444, 5.808], [2.34, 6.485, 7.793], [3.603, 8.816, 10.833], [9.119, 5.142, 10.621], [10.143, 0.732, 15.314], [1.194, 2.421, 5.091], [0.856, 8.887, 6.307], [7.766, 4.5, 9.974], [4.861, 2.137, 6.423], [2.404, 6.354, 6.164], [0.125, 1.775, 7.416], [9.419, 9.966, 10.486], [1.341, 10.381, 5.87], [5.27, 7.155, 8.04], [6.27, 3.005, 6.435], [5.158, 4.375, 8.283], [3.172, 3.855, 9.785], [2.184, 1.051, 10.875], [6.519, 4.393, 13.214], [3.773, 2.955, 5.516], [7.704, 4.504, 8.319], [9.907, 8.939, 12.961], [0.591, 3.35, 13.915], [3.962, 6.274, 5.795], [1.108, 8.76, 7.904], [2.508, 8.109, 9.902], [6.443, 4.4, 7.288], [5.823, 9.786, 6.338], [7.312, 9.922, 5.749], [7.118, 0.546, 9.921], [1.628, 7.661, 5.568], [6.697, 5.724, 12.344], [6.672, 1.82, 10.825], [0.986, 2.712, 8.396], [5.941, 8.342, 8.896], [6.418, 5.698, 6.296], [5.719, 9.681, 7.967], [3.37, 10.444, 10.777], [1.085, 0.238, 11.757], [4.353, 1.982, 7.974], [0.433, 1.247, 5.912], [5.031, 0.62, 5.865], [8.786, 10.09, 6.302], [10.012, 10.18, 11.99], [5.077, 8.5, 10.263], [3.495, 5.142, 12.072], [1.553, 7.498, 8.806], [9.752, 8.802, 6.039], [9.444, 0.815, 5.45], [1.853, 4.984, 5.473], [2.625, 4.024, 11.303], [0.124, 5.129, 10.087], [3.855, 6.566, 12.835], [9.486, 1.015, 12.799], [2.566, 2.413, 11.802], [8.839, 0.94, 14.352], [5.292, 2.498, 10.28], [0.121, 3.906, 9.043], [8.699, 10.322, 7.918], [7.507, 8.453, 9.319], [6.643, 5.421, 10.716], [8.038, 6.431, 12.917], [0.405, 6.599, 9.491], [1.6, 1.662, 9.504], [2.088, 3.343, 7.407], [1.143, 4.69, 11.259], [8.2, 9.962, 9.417], [4.469, 3.164, 9.087], [7.792, 2.984, 10.529], [6.471, 1.456, 12.334], [5.295, 6.881, 6.438], [5.516, 6.342, 17.821], [6.961, 0.929, 23.734], [6.633, 9.679, 21.92], [4.51, 6.154, 19.534], [9.073, 5.578, 16.749], [5.392, 7.956, 20.108], [9.402, 0.934, 23.683], [4.104, 9.686, 21.724], [3.461, 6.363, 14.372], [4.045, 2.904, 19.598], [0.271, 4.429, 22.209], [1.71, 4.428, 23.736], [4.152, 7.934, 23.682], [8.107, 6.179, 23.309], [-0.172, 3.077, 17.786], [6.961, 4.429, 23.738], [1.384, 2.679, 21.921], [9.197, 2.87, 19.451], [6.65, 8.04, 17.683], [2.294, 9.937, 18.632], [5.864, 1.501, 14.26], [5.403, 4.399, 20.143], [1.711, 0.928, 23.735], [2.159, 7.905, 16.377], [8.125, 7.662, 19.366], [4.962, 0.889, 19.921], [6.633, 2.681, 21.922], [2.856, 6.179, 23.31], [2.856, 9.678, 23.309], [5.521, 4.431, 22.21], [0.115, 4.424, 20.129], [9.488, 6.251, 19.699], [9.162, 9.522, 19.487], [1.383, 9.679, 21.921], [3.007, 4.757, 19.46], [6.078, 8.115, 15.739], [8.496, 4.865, 18.671], [2.454, 4.498, 16.595], [2.504, 1.084, 16.003], [4.936, 2.653, 17.882], [7.691, 10.301, 14.381], [5.819, 0.709, 16.153], [6.147, 0.953, 18.064], [0.27, 0.929, 22.21], [8.107, 2.68, 23.311], [9.402, 4.435, 23.679], [9.356, 2.686, 21.725], [0.369, 6.176, 18.075], [6.962, 7.929, 23.735], [0.271, 7.93, 22.207], [8.106, 9.679, 23.31], [1.711, 7.928, 23.733], [9.355, 9.688, 21.724], [9.355, 6.188, 21.724], [1.406, 8.112, 18.145], [-0.438, 0.961, 19.808], [8.387, 7.399, 16.71], [1.464, 4.273, 18.278], [1.383, 6.178, 21.921], [3.947, 9.432, 19.602], [5.521, 7.929, 22.209], [5.02, 9.484, 17.929], [5.52, 0.929, 22.209], [7.582, 2.101, 18.788], [6.634, 6.178, 21.923], [9.402, 7.934, 23.68], [2.995, 7.565, 19.3], [2.856, 2.678, 23.311], [4.106, 2.685, 21.727], [4.151, 4.433, 23.682], [4.152, 0.931, 23.681], [4.105, 6.188, 21.726], [3.352, 8.01, 12.24], [-0.207, 9.36, 17.884], [1.813, 6.068, 15.467], [8.294, 8.136, 14.432], [2.322, 2.441, 18.622], [7.535, 9.916, 18.373], [7.705, 4.842, 15.637], [1.485, 1.475, 13.983], [4.341, 10.79, 13.932], [3.539, 2.694, 16.46], [-0.195, 5.785, 15.224], [8.026, 2.315, 14.575], [4.787, 3.072, 14.976], [0.13, 7.99, 20.088], [9.07, 4.25, 13.757], [5.51, 5.141, 15.285], [5.472, 6.719, 12.769], [4.121, 9.473, 15.68], [0.796, 0.922, 17.46]]}, "notes_on_the_results": {"known_limit": "Where our DFT code holds a lanthanide's 4f shell in the core, it uses pslibrary's PAW files with an added f projector. That projector was set by agreement with VASP, so a repeat in VASP isn't wholly independent. "}, "run_times": ["melt and quench of 2 cells with the learned potential PET-MAD, 64 runs (163 atoms): 2,687 to 6,973 s each on 4 vCPUs (AMD EPYC, Intel Xeon).", "r²SCAN relaxation in our DFT code, 128 runs (163 atoms): 160 to 1,145 s each on 16 vCPUs (AMD EPYC, Intel Xeon).", "HSE06 single point in our DFT code, 4 runs (163 atoms): 549 to 961 s each on 16 vCPUs (AMD EPYC, Intel Xeon)."]}